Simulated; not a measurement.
{"formula": "TaW2Fe9", "space_group": "R-3m", "property": "plasma frequency and Fermi velocity", "method": {"name": "r²SCAN", "program": "The DFT code and BoltzTraP2 26.3.1", "known_error": "In our tests on 28 metals, its plasma frequencies missed the measured ones by 13% in the median and were mostly too high, most of all in the magnets Fe and FeSn, at 1.7 and 2.6 times the measured."}, "notes": ["BoltzTraP2 interpolated the bands from 1030 irreducible k-points. The sums over the Fermi surface are at 300 K, without spin–orbit coupling. The plasma frequency is Drude's, unscreened. All electrons are taken to have one mean free path λ, which isn't calculated. Correlations that make electrons heavier are left out.", "These are the figures of the magnetic order that is given, and can change much with that order.", "The remaining notes are on the crystal's structure and ground state.", "r²SCAN puts the magnetic metals Cr, Fe and Co too low in energy beside many of their compounds, so one that has been made can seem unstable, most of all where that element is among its competing phases.", "r²SCAN can give a metal moments that are too large, or that the real one lacks, and can choose the wrong order."], "values": {"plasma_frequency_eV": 2.78, "rms_fermi_velocity_1e5_m_per_s": 2.08, "resistivity_times_mean_free_path_1e-16_ohm_m2": 15.1, "lowest_plasma_frequency_eV": 2.68, "highest_plasma_frequency_eV": 2.83, "resistivity_times_mean_free_path_along_best_axis_1e-16_ohm_m2": 14.7, "resistivity_times_mean_free_path_along_worst_axis_1e-16_ohm_m2": 15.8, "spin_polarisation_of_current_percent": 18}, "structure": {"cell": {"a": 4.763, "c": 23.577}, "sites": [["Ta", "3a", 0, 0, 0], ["W", "6c", 0, 0, 0.1472], ["Fe", "3b", 0, 0, 0.5], ["Fe", "6c", 0, 0, 0.3329], ["Fe", "18h", 0.1653, 0.8347, 0.2483]], "relaxed_in": "r²SCAN", "starting_structure": "a calculated one from the Alexandria database"}, "ground_state": {"method": "r²SCAN", "program": "dft", "energy_above_hull_meV_per_atom": 198, "magnetic_order": "ferrimagnetic"}, "notes_on_the_results": {"notes": ["The plasma frequency is 2.83 eV in the ab plane and 2.68 along c, with a root mean square of 2.78.", "The resistivity times λ is 14.7 × 10⁻¹⁶ Ω m² in the ab plane and 15.8 along c, with a harmonic mean of 15.1.", "The mean plasma frequency is 2.14 eV for the majority spin and 1.78 eV for the minority spin, which add in squares. In these sums the two spins have 0.47 and 0.41 states per eV and atom, with root-mean-square velocities of 2.19 and 1.94 × 10⁵ m/s. With one relaxation time, the current's spin polarisation is 18%, in favour of the majority spin."]}, "run_times": {"this_property": ["r²SCAN single point with band energies, 10 runs (12 atoms, 784 k-points, spin-polarised): from 27 s (bands at 344 k-points) to 93 s (bands at 320 k-points) on 16 vCPUs, summing to 9.8 min.", "BoltzTraP2, band interpolation and Boltzmann transport, 4 runs (12 atoms): from 7 s (19 bands, 58 irreducible k-points) to 15 s (20 bands, 1,030 irreducible k-points) on 4 vCPUs (AMD EPYC), summing to 38 s.", "Together these used 2.7 vCPU-hours."]}}